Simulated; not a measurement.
{"formula": "Ti2CuAu", "space_group": "Pmma", "property": "magnetic ground state among collinear orders", "method": {"name": "r²SCAN", "program": "dft", "known_error": "On metals with no moment on V to Ni or in an f shell in our tests, it told rightly whether a magnet has a net moment or is an antiferromagnet in 4 of 7, gave moments to 7 of 18 that have no magnetic order, and made weak magnets' moments several times too large. Its competing phases and elements may have used any of our builds. Put on one zero, their energies agreed within 0.13 meV per atom in nine of ten, but about one magnetic run in fifty ended in another state."}, "notes": ["The values leave out spin–orbit coupling."], "values": {"magnetic_order": "none", "kind_of_order_is_decided_in_this_method": true, "net_moment_μB_per_formula_unit": 0.0}, "structure": {"cell": {"a": 4.584, "b": 4.525, "c": 6.012}, "sites": [["Ti", "2e", 0.25, 0, 0.1348], ["Ti", "2f", 0.25, 0.5, 0.8582], ["Cu", "2e", 0.25, 0, 0.6234], ["Au", "2f", 0.25, 0.5, 0.3705]], "relaxed_in": "r²SCAN", "starting_structure": "a calculated one from the Open Quantum Materials Database"}, "ground_state": {"method": "r²SCAN", "program": "dft", "energy_above_hull_meV_per_atom": 32}, "notes_on_the_results": {"notes": ["Another structure of this formula, one from OQMD in space group P4mm, lies 26 meV per atom below the crystal.", "No lower state came from starting with parallel or opposed spins."]}}